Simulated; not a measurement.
{"property": "binding energies and charge levels of a defect pair", "host": "wurtzite GaN", "formula": "GaN", "space_group": "P6_3mc", "defect": "F on a site of N next to S on a site of N", "symbol": "F_N–S_N", "method": "The defects' values and the gaps are calculated by DFT, and not measured. The main ones are the hybrid HSE06's, with r²SCAN's beside them where those were obtained. The program is the DFT code, a plane-wave PAW code, at 420 eV, with one mean-value k-point in each supercell. In every functional the cell is held at r²SCAN's lattice, and the host's sites and the distances between them are r²SCAN's. At each charge r²SCAN relaxed many starts in the small cell (sites, bonds made or broken, spins and random moves), and the best of those in the main cell. HSE06 then relaxed the best few at the charges that might be stable, with further starts where a carrier might settle on one atom. Charged cells have Kumagai and Oba's correction (Phys. Rev. B 89, 195205), by our own code, with the static permittivity. Band edges are the perfect crystal's in the same functional, a hybrid's from a coarse mesh plus r²SCAN's change to a fine one, and they aren't shifted to the measured gap. As a check of the size, r²SCAN's lowest structures were relaxed again in the large cell. There is no spin–orbit coupling, dispersion term or vibrational energy. Each run's spin is collinear and fixed. Open shells with no net spin were tried only on dangling bonds in a covalent crystal, or where some moments had turned over by themselves. Holes on separate anions were mostly tried only with parallel spins, so their net spin is undecided.", "known_error": "Against 60 measured levels of pairs, most of them in Si and none a deep one in an oxide, this method's HSE06 missed by 0.09 eV on average and by at most 0.42, so close levels or spins may be in the wrong order, and 14 of the 60 came out metastable or at or beyond a band's edge. Against 18 measured binding energies HSE06 missed by 0.21 eV on average and by at most 0.74, nearly always binding too strongly. Other functionals' values weren't checked against measurements. Levels in wide-gap oxides and nitrides are probably less sure, since they move with the share of exact exchange. The large cell moved about 95% of r²SCAN's levels and bindings by 0.09 eV or less, though it tends to move a layered host's further. Searching 61 defects again, with three times the random moves, found a lower state in HSE06 for 5 of them, by 0.2 to 0.5 eV, and at 7 of 183 stable charges.", "definitions": "The two parts are nearest neighbours of their kinds of site, and an interstitial lies beside its partner or on an atom beside it. A binding energy is the separate parts' energy less the pair's, so it's positive where they attract. At a fixed charge the parts share it in the cheapest way that their counted states allow, which may leave a hole (h⁺) or an electron (e⁻) to the crystal. At a given Fermi level each has its own stable charge, and electrons come and go at that level. A neutral defect is the lowest of its neutral state and its charged ones with their carriers given to the crystal, at the band's edge or self-trapped. Each charge has the lowest sites, shape and spin that were found for it, so a level may join states on unlike sites. Levels are thermodynamic. Stable charges, structures and unlabelled values are HSE06's. A level at or just beyond an edge is of a localised state, and may lie inside the real gap, above all where HSE06's is too narrow. Another functional's values are for the same charges, from its own valence band, and may lie outside its own gap. They're left out where no such state was obtained in it, or its lowest isn't counted. A state isn't counted if a carrier has over 30% of its weight spread on the far half of the atoms, so shallow, hydrogen-like levels are missing, and such a donor or acceptor shows as charged across the gap. Nor is one in which the host breaks down at an extreme charge, by joining its anions with more holes than the parts bring or by further atoms leaving their sites, though most that have a milder charge's shape do count, as do most pairs with v_O at +2. Such states weren't searched in full. A state's energy is its cell's less the perfect cell's, with its electrons exchanged at the valence band's top and no reservoir for its atoms. Its nearest atoms are in Å from its middle. An atom's moment is the spin in its share of the cell, which can be a neighbour's dangling bond's. A small v is a vacancy.", "notes_with_values_in_HSE06_unless_they_name_another_method": [], "band_gap_eV": {"HSE06": 3.2, "r2SCAN": 2.35}, "binding_energies": {"at_fixed_charge": [{"reaction": "F_N(+2) + S_N(+1) → F_N–S_N(+3)", "binding_eV": {"HSE06": -0.87, "r2SCAN": -0.85, "r2SCAN_in_the_large_cell": -0.83}}, {"reaction": "F_N(0) + S_N(+1) → F_N–S_N(+1)", "binding_eV": {"HSE06": 0.85, "r2SCAN": 0.83, "r2SCAN_in_the_large_cell": 0.85}}], "by_fermi_level_in_HSE06": [{"fermi_level": "the valence band's top", "reaction": "F_N(+2) + S_N(+1) → F_N–S_N(+3)", "binding_eV": {"HSE06": -0.87}}, {"fermi_level": "mid-gap", "reaction": "F_N(+2) + S_N(+1) → F_N–S_N(+3)", "binding_eV": {"HSE06": -0.87}}, {"fermi_level": "the conduction band's bottom", "reaction": "F_N(0) + S_N(+1) → F_N–S_N(+1)", "binding_eV": {"HSE06": 0.85}}], "between_neutral_defects_in_HSE06": {"binding_eV": {"HSE06": 0.85}, "with_their_carriers_in_the_crystal": ["F_N–S_N(+1)", "S_N(+1)"]}, "further_apart_in_r2SCAN": {"charge": 3, "about": "Some pairings beyond nearest neighbours, on the nearest pair's kinds of site, each relaxed once at its spin, with no search. A negative energy means that it's bound more strongly.", "pairings": [{"sites_apart_Å": 4.5, "energy_above_the_nearest_pair_eV": {"r2SCAN": -0.24}}, {"sites_apart_Å": 4.5, "energy_above_the_nearest_pair_eV": {"r2SCAN": -0.23}}, {"sites_apart_Å": 4.5, "energy_above_the_nearest_pair_eV": {"r2SCAN": -0.22}}, {"sites_apart_Å": 4.5, "energy_above_the_nearest_pair_eV": {"r2SCAN": -0.21}}]}}, "stable_charges_in_HSE06": [3, 1], "charge_transition_levels": [{"transition": "(+3/+1)", "above_valence_band_eV": {"HSE06": 1.83, "r2SCAN": 1.25, "r2SCAN_in_the_large_cell": 1.25}, "below_conduction_band_in_HSE06_eV": 1.37}], "levels_of_metastable_charges_between": [{"transition": "(+3/+2)", "above_valence_band_eV": {"HSE06": 2.1, "r2SCAN": 1.49}, "below_conduction_band_in_HSE06_eV": 1.1}, {"transition": "(+2/+1)", "above_valence_band_eV": {"HSE06": 1.55, "r2SCAN": 1.01}, "below_conduction_band_in_HSE06_eV": 1.64}], "parts_alone": {"F_N": {"stable_charges_in_HSE06": [2, 0], "charge_transition_levels": [{"transition": "(+2/0)", "above_valence_band_eV": {"HSE06": 2.68, "r2SCAN": 2.09, "r2SCAN_in_the_large_cell": 2.09}, "below_conduction_band_in_HSE06_eV": 0.51}], "levels_of_metastable_charges_between": [{"transition": "(+2/+1)", "above_valence_band_eV": {"HSE06": 2.89, "r2SCAN": 2.27, "r2SCAN_in_the_large_cell": 2.28}, "below_conduction_band_in_HSE06_eV": 0.31}, {"transition": "(+1/0)", "above_valence_band_eV": {"HSE06": 2.48, "r2SCAN": 1.91, "r2SCAN_in_the_large_cell": 1.91}, "below_conduction_band_in_HSE06_eV": 0.72}]}, "S_N": {"stable_charges_in_HSE06": [1], "charge_transition_levels": []}}, "states": [{"method": "HSE06", "charge": 3, "stable_for_fermi_levels_eV": [0.0, 1.83], "net_spin_μB": 0, "structure": "One S lies on a 4-fold site of N, with 4 Ga at 2.23 to 2.28 Å. One F lies on a 4-fold site of N, with 4 Ga at 2.07 to 2.27 Å. Those two atoms are 3.12 Å apart.", "energy_eV": {"HSE06": -945.064}, "of_which_Kumagai_Oba_correction_eV": 1.619, "nearest_atoms": ["S 0.00 -0.88 1.29", "F 0.00 0.88 -1.29", "Ga 0.00 -1.15 -0.93", "Ga 0.00 1.23 2.09", "Ga 1.83 1.98 -0.52", "Ga -1.83 1.98 -0.52", "Ga 0.01 0.92 -3.56", "Ga -1.84 -1.98 2.08", "Ga 1.84 -1.98 2.08"], "next_state_found": {"method": "HSE06", "higher_by_eV": {"HSE06": 0.02}, "net_spin_μB": 0, "structure": "One F lies on a 4-fold site of N, with 4 Ga at 2.07 to 2.38 Å. One S lies on a 4-fold site of N, with 4 Ga at 2.20 to 2.29 Å. Those two atoms are 3.17 Å apart."}}, {"method": "HSE06", "charge": 2, "stable_for_fermi_levels_eV": null, "net_spin_μB": 1, "structure": "One F lies 0.54 Å from a 4-fold site of N, with 4 Ga at 1.99 to 2.47 Å. One S lies on a 4-fold site of N, with 4 Ga at 2.26 to 2.29 Å. Those two atoms are 3.25 Å apart. Its largest moments, in μB, are 0.34 on Ga, 0.13 on Ga and 0.12 on F.", "energy_eV": {"HSE06": -942.964}, "of_which_Kumagai_Oba_correction_eV": 0.764}, {"method": "HSE06", "charge": 1, "stable_for_fermi_levels_eV": [1.83, 3.2], "net_spin_μB": 0, "structure": "One F lies 0.84 Å from a 4-fold site of N, with 3 Ga at 1.91 to 2.43 Å. One S lies on a 4-fold site of N, with 4 Ga at 2.26 to 2.38 Å. Those two atoms are 2.97 Å apart. Of the host's other atoms, these have drawn together: Ga–Ga from 3.18 to 2.51 Å.", "energy_eV": {"HSE06": -941.411}, "of_which_Kumagai_Oba_correction_eV": 0.223, "nearest_atoms": ["F -1.03 -1.04 -0.27", "S 1.03 1.04 0.27", "Ga -2.38 -0.43 0.93", "Ga -0.59 -1.48 -2.09", "Ga -0.75 2.27 0.96", "Ga 1.05 1.24 -2.00", "Ga 2.84 2.24 0.96", "Ga 1.01 -1.21 1.06", "N -2.20 -0.55 -2.48", "Ga -0.37 -3.31 0.96", "N -2.24 1.33 0.22"], "next_state_found": {"method": "HSE06", "higher_by_eV": {"HSE06": 0.08}, "net_spin_μB": 0, "structure": "One F lies 0.96 Å from a 4-fold site of N, with 2 Ga at 1.89 Å. One S lies on a 4-fold site of N, with 4 Ga at 2.25 to 2.38 Å. Those two atoms are 3.16 Å apart. Of the host's other atoms, these have drawn together: Ga–Ga from 3.18 to 2.50 Å."}}], "search": {"charges_tried": [-1, 0, 1, 2, 3, 4, 5], "r2SCAN_relaxations_in_the_small_cell": 383, "r2SCAN_relaxations_in_the_main_cell": 39, "HSE06_relaxations": 11}, "host_crystal": {"lattice": "relaxed in r²SCAN", "primitive_cell_Å": ["3.1830 0.0000 0.0000", "-1.5915 2.7566 0.0000", "0.0000 0.0000 5.1833"], "atoms_Å": ["Ga 0.0000 1.8377 0.0001", "Ga 1.5915 0.9189 2.5917", "N 0.0000 1.8377 1.9530", "N 1.5915 0.9189 4.5447"], "static_permittivity_in_r2SCAN_xx_yy_zz": [9.6, 9.6, 10.6], "supercells": {"small": {"atoms": 72, "nearest_image_Å": 9.9}, "main": {"atoms": 156, "nearest_image_Å": 12.6, "matrix": [[3, -1, 1], [-2, -3, 2], [1, -2, -2]], "k_point": [0.23, 0.27, 0.25]}, "large": {"atoms": 312, "nearest_image_Å": 16.4}}}, "run_times": ["search of many r²SCAN relaxations, four at a time, in the small cell, 11 runs (72 atoms): 372 to 1,339 s each on 16 vCPUs (AMD EPYC).", "r²SCAN relaxation, in the main cell, 44 runs: 49 to 335 s each on 8 vCPUs (AMD EPYC, Intel Xeon).", "HSE06 band edges, in the primitive cell (4 atoms): 11 s on 32 vCPUs (AMD EPYC).", "r²SCAN band edges, in the primitive cell, 2 runs (4 atoms): 6 to 9 s each on 32 vCPUs (AMD EPYC).", "HSE06 relaxation, in the main cell, 12 runs: 6 to 13 s each on one H100.", "r²SCAN relaxation, in the large cell: 58 s on 32 vCPUs (AMD EPYC).", "r²SCAN relaxation, in the large cell, 2 runs: 6 to 7 s each on one H100."]}